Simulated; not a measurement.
{"material": "amorphous SiO₂/largely crystalline HfO₂ with an oxide layer of 75% Y and 25% Ta", "family": "dipole layers between amorphous silica and largely crystalline hafnia", "design": {"dopant": "Y", "codopant": "Ta", "share": 25}, "added_cations_1e14_per_cm2": {"Ta": 1.81, "Y": 5.44}, "method": "Learned potentials made this structure. NEP89 quenched the two films, and PET-MAD relaxed them, and then, with every mass set to 25 u, melted the middle of the stack at 5000 K, held it at 3200 K for 4.5 ps, cooled it to 1400 K in 9 ps and then to 100 K, and relaxed it. r²SCAN at 500 eV (PAW, Γ point, dipole correction) then relaxed it for up to 12 steps, towards 0.12 eV/Å. Atoms tagged 0 stayed where the potentials put them, and those tagged 2 moved as one body. The undoped stacks' and crystalline oxides' values were calculated beforehand in the DFT code, with the same PAW files. A threshold shift is the vacuum step of a blank, which is the same stack with a layer of HfO₂, less this stack's.", "check_against_measurements": "This method missed its check: for six elements, differences between mean shifts were 0.32 V off, where 0.25 was allowed and predicting no change gives 0.44. That supports a large change's direction, and not its size. The other quantities are unchecked. Measured with Y alone, in other stacks: −0.14 V for 0.1 nm of its oxide, and −0.22 V for 0.7 nm (Zheng et al., IEEE Transactions on Electron Devices, 2022).", "limits": "There is no silicon channel, gate metal or fixed charge, and the layer was put at the interface by hand. The potentials have no explicit long-range electrostatics. PET-MAD's energies favour large dipoles more than r²SCAN's do, so it probably exaggerates differences between layers. The slab's free faces can set its gap. The melt's height is fixed by an assumed volume for each oxide, which the added thickness mostly repeats.", "note": "This is one small glass. Its step scatters from glass to glass by 0.6 to 1.2 V, depending on the layer, so only the mean of many is a prediction. A state's shares are as the DFT code divides it among the atoms, and another division would give other shares.", "zero_of_the_shifts": "The blank only adds HfO₂ to HfO₂, which should shift nothing, yet its vacuum step lies 0.26 ± 0.05 V from that of the stack with no layer, for an unknown cause. So the zero of these shifts is unsure by about that much, and those from the blank were mostly more negative than the measured ones. This layer's mean shift is negative from the blank and positive from the stack with no layer, so the calculation doesn't show which way it moves a threshold.", "threshold_shift_of_all_cells_V": {"mean": -0.205, "standard_error": 0.072, "cells": 128, "mean_from_the_stack_with_no_layer": 0.06}, "r2SCAN": {"vacuum_step_hafnia_less_silica_eV": -0.349, "slab_gap_eV": 3.699, "highest_filled_state_shares": {"O": 0.95, "Si": 0.01, "Hf": 0.04, "Y": 0.0, "Ta": 0.0}, "lowest_empty_state_shares": {"O": 0.45, "Si": 0.0, "Hf": 0.26, "Y": 0.05, "Ta": 0.23}, "threshold_shift_V": -0.105, "largest_force_left_eV_per_angstrom": 0.089, "dopants": {"Ta": {"effective_coordination_number": 5.16, "oxygen_bond_angstrom": 1.949, "share_of_its_oxygens_on_Si": 0.36, "share_of_its_oxygens_on_Hf": 0.45}, "Y": {"effective_coordination_number": 5.04, "oxygen_bond_angstrom": 2.27, "share_of_its_oxygens_on_Si": 0.57, "share_of_its_oxygens_on_Hf": 0.48}}, "Si_O_Si_bridges": 39, "oxygens_on_one_Si": 18, "O_O_bonds": 0}, "structure_from_the_learned_potentials": {"cell_angstrom": [10.5, 10.5, 30.0], "elements": "O O Si Si Si O O O Si O O Si O O Si O Si O Si Si O O O O O Si O Si O O O O Si O Si Si O O Si O O O O Si O O O O O O Si O O Si O O O O O O Si O Si O Si Si O O O Si Si O O O O O O O Hf O O Hf O Hf O Hf Hf O Hf O Hf Hf O O Hf O O O Hf O O O O O O Hf O O Hf O O Hf O O Hf O Hf O Hf O Hf Hf Hf O Hf O Hf O O O Hf O O O O O O O O O Hf O O Hf O O Y O O Y Ta Ta O O Y O O O O O Y Y O O Y O", "tags": "1110001110011001101110100001111000000010001001111010111100111110101110002211112111212211122112112221222112211121111121111221221112121211221111121111111111111111111111", "positions_angstrom": [[1.718, 0.984, 10.839], [2.185, 9.862, 12.909], [0.392, 6.461, 11.148], [5.177, 0.056, 7.11], [10.236, 8.836, 7.496], [8.065, 0.122, 8.809], [5.104, 3.977, 10.912], [1.677, 7.751, 16.344], [7.842, 0.979, 12.025], [1.141, 4.42, 7.889], [4.697, 5.555, 5.929], [3.553, 4.266, 11.251], [7.973, 0.068, 13.381], [2.021, 5.082, 5.524], [1.091, 3.98, 6.323], [1.027, 5.462, 12.272], [2.28, 9.239, 16.622], [6.965, 6.523, 7.072], [8.984, 9.957, 9.957], [6.121, 4.009, 9.67], [0.922, 6.222, 9.636], [5.476, 10.496, 8.673], [7.96, 6.972, 9.357], [4.266, 1.364, 6.711], [8.49, 2.088, 7.08], [3.159, 6.142, 6.055], [2.283, 10.496, 5.739], [5.634, 1.223, 9.767], [9.272, 6.309, 11.46], [3.538, 9.638, 10.164], [7.101, 4.516, 14.346], [9.384, 10.019, 6.7], [2.674, 8.983, 6.253], [4.204, 9.258, 6.83], [2.622, 1.268, 6.723], [8.585, 3.684, 6.736], [8.774, 4.814, 7.917], [2.877, 6.382, 7.642], [2.847, 0.552, 9.762], [6.706, 0.15, 6.503], [2.934, 7.616, 5.371], [1.292, 8.655, 7.084], [10.276, 8.961, 13.597], [8.154, 0.487, 7.231], [1.854, 2.555, 6.144], [8.043, 9.012, 10.864], [2.947, 4.659, 9.79], [5.922, 2.206, 14.675], [7.44, 4.672, 10.325], [9.471, 7.399, 7.303], [7.32, 2.884, 14.18], [7.084, 4.106, 6.145], [5.723, 9.097, 13.072], [1.211, 8.588, 12.944], [6.377, 0.634, 11.135], [3.58, 5.599, 12.224], [10.009, 3.853, 5.89], [5.543, 4.683, 8.293], [3.547, 1.299, 13.989], [0.804, 7.987, 11.478], [7.794, 6.185, 10.754], [9.128, 0.748, 11.022], [2.311, 5.834, 13.236], [2.164, 1.002, 8.283], [7.803, 5.646, 15.307], [2.068, 5.464, 8.705], [3.427, 1.96, 16.872], [6.487, 2.48, 9.254], [7.649, 2.492, 12.613], [8.352, 6.4, 7.935], [6.032, 5.204, 6.819], [10.206, 9.215, 9.076], [9.375, 3.294, 22.984], [1.869, 10.154, 22.366], [2.321, 1.683, 20.788], [1.174, 6.438, 18.539], [1.568, 0.018, 15.908], [6.459, 9.674, 16.399], [3.312, 8.555, 22.814], [0.968, 3.46, 16.52], [7.403, 6.776, 22.118], [1.453, 1.669, 17.376], [9.954, 8.638, 24.629], [5.875, 3.703, 21.723], [1.9, 1.56, 24.29], [3.081, 1.518, 22.628], [10.489, 8.078, 17.856], [4.947, 5.582, 21.853], [9.4, 3.288, 16.807], [4.129, 3.336, 22.78], [8.686, 1.375, 22.78], [1.924, 10.108, 20.14], [2.386, 5.048, 20.676], [6.81, 4.71, 23.525], [5.969, 0.248, 21.855], [4.193, 4.77, 16.94], [9.766, 6.988, 22.743], [7.212, 7.701, 24.556], [5.937, 6.574, 23.604], [1.64, 9.403, 18.142], [9.88, 10.129, 22.489], [1.504, 3.51, 22.491], [1.981, 8.606, 24.444], [6.732, 2.089, 22.688], [0.264, 8.573, 20.058], [0.626, 6.881, 24.204], [1.723, 6.77, 22.506], [4.874, 1.734, 20.996], [6.35, 7.738, 20.552], [10.082, 3.637, 18.879], [1.892, 4.985, 24.514], [4.104, 2.15, 19.117], [7.902, 7.167, 14.77], [8.694, 9.323, 18.4], [9.249, 10.118, 20.072], [6.702, 6.006, 19.462], [8.719, 5.198, 22.745], [8.983, 6.739, 18.216], [1.118, 3.516, 20.362], [2.851, 3.108, 12.138], [7.662, 8.1, 16.914], [3.023, 5.131, 22.805], [0.512, 3.343, 24.185], [5.219, 3.764, 19.56], [8.382, 8.498, 23.15], [9.896, 1.378, 24.472], [1.251, 6.79, 20.516], [9.218, 5.05, 15.799], [10.236, 5.318, 20.834], [7.379, 10.291, 23.148], [5.902, 4.905, 18.026], [9.916, 5.168, 24.525], [0.398, 0.77, 19.464], [5.396, 8.346, 22.367], [7.966, 8.798, 21.004], [2.836, 8.28, 20.797], [3.942, 6.721, 23.866], [4.307, 10.479, 23.052], [10.013, 1.357, 16.914], [3.544, 0.128, 19.013], [8.687, 5.052, 19.427], [5.616, 9.694, 20.113], [5.729, 1.166, 18.165], [0.688, 10.228, 24.078], [2.537, 4.961, 14.585], [9.489, 8.718, 16.213], [8.109, 8.338, 12.966], [2.113, 7.394, 13.636], [7.682, 3.928, 17.913], [5.242, 10.448, 14.622], [2.102, 1.307, 12.698], [5.24, 9.896, 18.119], [8.515, 2.381, 15.153], [2.259, 3.068, 18.78], [3.94, 3.15, 15.148], [0.567, 1.579, 13.607], [6.133, 8.15, 18.386], [6.703, 6.931, 11.654], [7.807, 4.262, 21.058], [4.095, 1.645, 10.001], [2.091, 5.458, 16.749], [5.48, 8.835, 11.024], [3.912, 9.399, 16.61], [6.805, 6.092, 16.563], [9.866, 0.254, 14.968], [8.194, 1.08, 20.813]]}, "structure_after_r2SCAN": {"cell_angstrom": [10.5, 10.5, 30.0], "elements": "O O Si Si Si O O O Si O O Si O O Si O Si O Si Si O O O O O Si O Si O O O O Si O Si Si O O Si O O O O Si O O O O O O Si O O Si O O O O O O Si O Si O Si Si O O O Si Si O O O O O O O Hf O O Hf O Hf O Hf Hf O Hf O Hf Hf O O Hf O O O Hf O O O O O O Hf O O Hf O O Hf O O Hf O Hf O Hf O Hf Hf Hf O Hf O Hf O O O Hf O O O O O O O O O Hf O O Hf O O Y O O Y Ta Ta O O Y O O O O O Y Y O O Y O", "tags": "1110001110011001101110100001111000000010001001111010111100111110101110002211112111212211122112112221222112211121111121111221221112121211221111121111111111111111111111", "positions_angstrom": [[1.696, 1.039, 10.802], [2.153, 9.935, 12.846], [0.39, 6.51, 11.109], [5.177, 0.056, 7.11], [10.236, 8.836, 7.496], [8.065, 0.122, 8.809], [5.108, 3.992, 10.907], [1.594, 7.804, 16.217], [7.826, 1.012, 11.973], [1.141, 4.42, 7.889], [4.697, 5.555, 5.929], [3.562, 4.313, 11.243], [7.953, 0.114, 13.328], [2.021, 5.082, 5.524], [1.091, 3.98, 6.323], [1.036, 5.529, 12.236], [2.195, 9.291, 16.501], [6.965, 6.523, 7.072], [8.989, 9.966, 9.95], [6.13, 4.014, 9.67], [0.926, 6.245, 9.604], [5.476, 10.496, 8.673], [7.95, 6.981, 9.346], [4.266, 1.364, 6.711], [8.49, 2.088, 7.08], [3.159, 6.142, 6.055], [2.283, 10.496, 5.739], [5.626, 1.232, 9.755], [9.277, 6.343, 11.432], [3.509, 9.647, 10.142], [6.964, 4.544, 14.247], [9.384, 10.019, 6.7], [2.674, 8.983, 6.253], [4.204, 9.258, 6.83], [2.622, 1.268, 6.723], [8.585, 3.684, 6.736], [8.774, 4.814, 7.917], [2.877, 6.382, 7.642], [2.835, 0.566, 9.76], [6.706, 0.15, 6.503], [2.934, 7.616, 5.371], [1.292, 8.655, 7.084], [10.26, 9.004, 13.523], [8.154, 0.487, 7.231], [1.854, 2.555, 6.144], [8.028, 9.029, 10.833], [2.962, 4.675, 9.775], [5.854, 2.212, 14.546], [7.445, 4.689, 10.315], [9.471, 7.399, 7.303], [7.239, 2.919, 14.073], [7.084, 4.106, 6.145], [5.691, 9.155, 13.001], [1.194, 8.652, 12.872], [6.372, 0.646, 11.109], [3.593, 5.67, 12.175], [10.009, 3.853, 5.89], [5.543, 4.683, 8.293], [3.465, 1.351, 13.95], [0.801, 8.04, 11.409], [7.793, 6.204, 10.749], [9.126, 0.768, 10.995], [2.322, 5.916, 13.182], [2.164, 1.002, 8.283], [7.678, 5.682, 15.195], [2.068, 5.464, 8.705], [3.352, 2.02, 16.742], [6.486, 2.487, 9.244], [7.604, 2.535, 12.515], [8.352, 6.4, 7.935], [6.032, 5.204, 6.819], [10.206, 9.215, 9.076], [9.319, 3.374, 22.836], [1.813, 10.235, 22.218], [2.272, 1.778, 20.628], [1.097, 6.502, 18.415], [1.473, 0.074, 15.806], [6.373, 9.731, 16.291], [3.256, 8.635, 22.666], [0.876, 3.525, 16.378], [7.35, 6.863, 21.97], [1.38, 1.753, 17.25], [9.898, 8.718, 24.481], [5.82, 3.769, 21.588], [1.844, 1.64, 24.143], [3.025, 1.598, 22.48], [10.409, 8.133, 17.708], [4.896, 5.673, 21.694], [9.315, 3.345, 16.685], [4.073, 3.417, 22.632], [8.63, 1.455, 22.632], [1.851, 10.184, 20.003], [2.32, 5.139, 20.532], [6.754, 4.791, 23.377], [5.923, 0.322, 21.707], [4.142, 4.768, 16.845], [9.71, 7.068, 22.595], [7.156, 7.781, 24.408], [5.881, 6.655, 23.456], [1.573, 9.438, 18.025], [9.824, 10.21, 22.341], [1.449, 3.59, 22.343], [1.925, 8.686, 24.296], [6.678, 2.161, 22.55], [0.176, 8.651, 19.925], [0.57, 6.961, 24.056], [1.667, 6.85, 22.358], [4.814, 1.794, 20.861], [6.261, 7.8, 20.419], [10.026, 3.71, 18.743], [1.836, 5.065, 24.366], [4.033, 2.224, 18.987], [7.788, 7.199, 14.666], [8.604, 9.393, 18.251], [9.165, 10.189, 19.917], [6.659, 6.075, 19.332], [8.664, 5.278, 22.597], [8.908, 6.809, 18.077], [1.061, 3.61, 20.222], [2.843, 3.18, 12.139], [7.563, 8.144, 16.803], [2.967, 5.211, 22.657], [0.456, 3.423, 24.037], [5.146, 3.829, 19.46], [8.326, 8.578, 23.003], [9.84, 1.458, 24.324], [1.174, 6.883, 20.385], [9.097, 5.09, 15.667], [10.165, 5.404, 20.698], [7.323, 10.371, 23.0], [5.849, 4.951, 17.932], [9.86, 5.249, 24.377], [0.333, 0.845, 19.328], [5.34, 8.426, 22.219], [7.865, 8.9, 20.855], [2.766, 8.355, 20.648], [3.886, 6.801, 23.718], [4.252, 10.559, 22.904], [9.938, 1.425, 16.81], [3.455, 0.207, 18.873], [8.63, 5.121, 19.3], [5.527, 9.766, 19.967], [5.644, 1.241, 18.029], [0.632, 10.308, 23.93], [2.53, 5.049, 14.527], [9.385, 8.765, 16.073], [8.11, 8.391, 12.928], [2.135, 7.483, 13.55], [7.611, 3.977, 17.798], [5.152, 10.486, 14.547], [2.033, 1.374, 12.667], [5.151, 9.967, 17.997], [8.429, 2.432, 15.048], [2.195, 3.182, 18.63], [3.911, 3.224, 15.039], [0.482, 1.646, 13.538], [6.016, 8.2, 18.255], [6.702, 6.948, 11.642], [7.75, 4.335, 20.919], [4.091, 1.652, 9.993], [2.04, 5.458, 16.693], [5.461, 8.824, 10.989], [3.824, 9.466, 16.483], [6.702, 6.136, 16.456], [9.78, 0.3, 14.898], [8.131, 1.165, 20.664]]}, "run_times": ["melt and quench of 2 cells with the learned potential PET-MAD, 64 runs (166 atoms): 3,038 to 5,411 s each on 4 vCPUs (AMD EPYC).", "r²SCAN relaxation, 128 runs (166 atoms): 117 to 782 s each on 16 vCPUs (AMD EPYC, Intel Xeon).", "HSE06 single point, 4 runs (166 atoms): 373 to 841 s each on 16 vCPUs (AMD EPYC, Intel Xeon)."]}